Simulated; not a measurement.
{"formula": "NiSbF5", "space_group": "P-1", "property": "orbital make-up of the electronic states", "method": {"name": "r²SCAN+U (U = 2.4 eV on Ni), with Löwdin's projections of the states", "program": "our DFT code", "known_error": "In our tests on eleven compounds of Cr to Ni, VASP's U, which acts on other orbitals than our DFT code's, gave the d states 1 to 9 points more of the valence edge, in one made the lowest empty state another band's, and moved the d states' centre up by up to 0.4 eV and the anion's p down by up to 0.6 in the five where those were compared, while another choice of orbitals often changes a share by 10 to 60% of itself."}, "notes": ["Our DFT code projects the states on free atoms' orbitals, made orthogonal by Löwdin's method, and our own script averages over energy, so counts and shares are approximate.", "A shell's centre is the mean energy of the middle 80% of its filled states, over all its element's atoms, and its marks are the means around their 10% and 90% points. Its count includes its share of the bonds, so a formally empty shell has one too.", "What a shell has below the lowest energy that is counted, as in the 2s bands of N, O and F, is left out, so its count can be short.", "Energies are from the valence-band top, and states are counted down to −12 eV, or −17 for Sb 5s. A shell may have gaps between its marks, so its centre is a mean and needn't be a level. Weight in a distant band can pull a mark far out, and the centre too.", "The U lowers the filled states of the shell that it acts on and raises the empty ones, so these figures depend on its size.", "The shares of the highest filled and the lowest empty state are means over any states that are degenerate with them. Those within 0.3 eV can differ, since a flatter band nearby can outweigh that state.", "The rest of the states lies in shells that aren't named, such as most elements' outer s, or in no orbital, as between the atoms. Most metals' empty p shells aren't projected on, so their neighbours' counts and shares take in part of that weight.", "These states are calculated without spin–orbit coupling, which would split Sb 5p.", "The remaining notes are on the crystal's structure and ground state.", "In our tests on five chlorides and bromides, the gap in r²SCAN with a U was up to 1.5 eV too narrow. We have tested no fluoride, whose gap may be several eV too narrow.", "r²SCAN+U can choose the wrong magnetic order, or give one to a crystal that really has none."], "structure": {"cell": {"a": 5.121, "b": 5.781, "c": 7.293, "alpha": 76.47, "beta": 74.85, "gamma": 72.16}, "sites": [["Ni", "1a", 0, 0, 0], ["Ni", "1f", 0.5, 0, 0.5], ["Sb", "2i", 0.1061, 0.5872, 0.7159], ["F", "2i", 0.15, 0.6465, 0.1202], ["F", "2i", 0.1772, 0.165, 0.1373], ["F", "2i", 0.1977, 0.3227, 0.439], ["F", "2i", 0.2995, 0.9373, 0.7698], ["F", "2i", 0.2646, 0.8059, 0.462]], "relaxed_in": "r²SCAN+U (U = 2.4 eV on Ni)", "starting_structure": "a calculated one from the Alexandria database"}, "values": {"filled_shells": {"Ni 3d": {"electrons_per_atom": 8.1, "centre_eV": -1.98, "lower_mark_eV": -5.0, "upper_mark_eV": -0.5}, "Sb 5s": {"electrons_per_atom": 1.7, "centre_eV": -5.26, "lower_mark_eV": -8.7, "upper_mark_eV": -0.2}, "Sb 5p": {"electrons_per_atom": 1.1, "centre_eV": -3.93, "lower_mark_eV": -5.7, "upper_mark_eV": -0.4}, "F 2p": {"electrons_per_atom": 5.6, "centre_eV": -3.45, "lower_mark_eV": -5.7, "upper_mark_eV": -1.3}}, "shares_within_0.3_eV_of_the_valence_band_top_percent": {"F 2p": 46, "Ni 3d": 25, "Sb 5s": 19, "Sb 5p": 9, "the rest": 1}, "shares_within_0.3_eV_of_the_conduction_band_bottom_percent": {"Ni 3d": 72, "Sb 5p": 17, "F 2p": 5, "the rest": 5}, "shares_of_the_highest_filled_state_percent": {"F 2p": 46, "Ni 3d": 27, "Sb 5s": 19, "Sb 5p": 7, "the rest": 1}, "shares_of_the_lowest_empty_state_percent": {"Ni 3d": 61, "Sb 5p": 26, "F 2p": 5, "the rest": 8}}, "ground_state": {"method": "r²SCAN+U", "program": "our DFT code", "energy_above_hull_meV_per_atom": 85, "magnetic_order": "antiferromagnetic"}, "run_times": {"this_property": ["Our DFT code, r²SCAN+U single point with density of states (28 atoms, 60 k-points, 560-point k-mesh for the density of states, spin-polarised): 2.7 min on 16 vCPUs (AMD EPYC)."]}}